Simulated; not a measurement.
{"material": "amorphous SiO₂/largely crystalline HfO₂ with an oxide layer of 50% Ce and 50% Y", "family": "dipole layers between amorphous silica and largely crystalline hafnia", "design": {"dopant": "Y", "codopant": "Ce", "share": 50}, "added_cations_1e14_per_cm2": {"Ce": 3.63, "Y": 3.63}, "method": "Learned potentials made this structure. NEP89 quenched the two films, and PET-MAD relaxed them, and then, with every mass set to 25 u, melted the middle of the stack at 5000 K, held it at 3200 K for 4.5 ps, cooled it to 1400 K in 9 ps and then to 100 K, and relaxed it. r²SCAN at 500 eV (PAW, Γ point, dipole correction) then relaxed it for up to 12 steps, towards 0.12 eV/Å. Atoms tagged 0 stayed where the potentials put them, and those tagged 2 moved as one body. The undoped stacks' and crystalline oxides' values were calculated beforehand in the DFT code, with the same PAW files. A threshold shift is the vacuum step of a blank, which is the same stack with a layer of HfO₂, less this stack's.", "check_against_measurements": "This method missed its check: for six elements, differences between mean shifts were 0.32 V off, where 0.25 was allowed and predicting no change gives 0.44. That supports a large change's direction, and not its size. The other quantities are unchecked. No measured shift was compared for Ce. Measured with Y alone, in other stacks: −0.14 V for 0.1 nm of its oxide, and −0.22 V for 0.7 nm (Zheng et al., IEEE Transactions on Electron Devices, 2022).", "limits": "There is no silicon channel, gate metal or fixed charge, and the layer was put at the interface by hand. The potentials have no explicit long-range electrostatics. PET-MAD's energies favour large dipoles more than r²SCAN's do, so it probably exaggerates differences between layers. The slab's free faces can set its gap. The melt's height is fixed by an assumed volume for each oxide, which the added thickness mostly repeats.", "note": "This is one small glass. Its step scatters from glass to glass by 0.6 to 1.2 V, depending on the layer, so only the mean of many is a prediction. A state's shares are as the DFT code divides it among the atoms, and another division would give other shares.", "zero_of_the_shifts": "The blank only adds HfO₂ to HfO₂, which should shift nothing, yet its vacuum step lies 0.26 ± 0.05 V from that of the stack with no layer, for an unknown cause. So the zero of these shifts is unsure by about that much, and those from the blank were mostly more negative than the measured ones.", "threshold_shift_of_all_cells_V": {"mean": -0.413, "standard_error": 0.062, "cells": 125, "mean_from_the_stack_with_no_layer": -0.145}, "r2SCAN": {"vacuum_step_hafnia_less_silica_eV": -0.382, "slab_gap_eV": 0.402, "highest_filled_state_shares": {"O": 0.95, "Si": 0.0, "Hf": 0.04, "Y": 0.0, "Ce": 0.0}, "lowest_empty_state_shares": {"O": 0.04, "Si": 0.0, "Hf": 0.0, "Y": 0.0, "Ce": 0.96}, "threshold_shift_V": -1.21, "largest_force_left_eV_per_angstrom": 0.088, "dopants": {"Ce": {"effective_coordination_number": 4.26, "oxygen_bond_angstrom": 2.191, "share_of_its_oxygens_on_Si": 0.28, "share_of_its_oxygens_on_Hf": 0.78}, "Y": {"effective_coordination_number": 5.09, "oxygen_bond_angstrom": 2.234, "share_of_its_oxygens_on_Si": 0.65, "share_of_its_oxygens_on_Hf": 0.5}}, "Si_O_Si_bridges": 41, "oxygens_on_one_Si": 15, "O_O_bonds": 0}, "structure_from_the_learned_potentials": {"cell_angstrom": [10.5, 10.5, 29.0], "elements": "O O O Si O Si O Si O O O Si Si O Si O Si O O Si O O O Si Si O O O Si Si O Si O Si O Si O Si O Si O O Si O Si O O O O Si O O O O O O O O O O Si O Si O Si O O O O O Si O O O O O Hf O Hf Hf Hf Hf O O O O Hf O O Hf O O Hf O O Hf O O Hf O O O Hf O O O O Hf O Hf Hf O O O Hf O Hf O Hf O Hf O O Hf O O O O O O O O O O Hf Hf O Hf O Hf O O Hf O O Y O O O Y O O Ce O Ce O O O O Ce Y O Ce Y O O", "tags": "0001011001011100000101101101110001101010100110110100101011000011010100011111211122112121222222122211211121212212221112121112222121121121221221121111111111111111111111", "positions_angstrom": [[5.747, 2.725, 7.418], [1.735, 3.892, 5.45], [0.318, 4.396, 7.596], [6.452, 2.851, 8.895], [6.294, 5.914, 7.278], [5.466, 2.539, 11.773], [1.264, 2.848, 14.051], [0.259, 4.372, 5.969], [9.318, 0.576, 5.188], [6.576, 3.402, 12.571], [5.131, 6.697, 5.182], [8.084, 0.347, 10.057], [0.906, 5.04, 8.983], [8.465, 9.355, 14.67], [8.843, 1.992, 5.848], [10.344, 5.91, 5.566], [7.461, 5.685, 8.38], [9.013, 8.357, 5.828], [1.593, 8.544, 7.552], [6.874, 8.187, 10.121], [6.5, 4.325, 5.227], [5.388, 8.711, 9.743], [5.023, 1.266, 16.272], [5.953, 2.95, 5.829], [1.34, 8.129, 9.104], [7.039, 8.165, 11.72], [3.918, 0.04, 8.415], [10.41, 4.376, 10.141], [0.278, 4.517, 11.707], [4.108, 8.894, 8.791], [9.634, 3.344, 5.358], [9.035, 6.769, 6.03], [1.346, 0.962, 8.22], [2.443, 2.392, 12.936], [3.915, 3.0, 12.193], [6.416, 5.857, 5.649], [0.467, 9.072, 10.028], [2.049, 9.017, 6.069], [7.144, 1.456, 9.357], [10.226, 0.905, 8.251], [7.145, 6.641, 9.652], [4.352, 7.884, 7.521], [3.193, 3.701, 6.178], [0.708, 6.651, 9.016], [1.228, 7.006, 13.08], [0.735, 9.336, 5.212], [2.894, 8.247, 9.673], [4.272, 5.86, 15.68], [9.304, 1.963, 7.417], [10.173, 2.77, 13.956], [8.743, 6.346, 7.603], [9.842, 10.011, 7.524], [2.436, 4.807, 9.417], [4.4, 3.028, 5.265], [7.817, 9.357, 9.454], [3.531, 5.275, 6.659], [5.443, 3.158, 10.175], [5.207, 5.74, 12.733], [7.236, 1.981, 5.513], [2.794, 10.474, 6.177], [9.833, 9.723, 5.924], [7.792, 6.409, 5.074], [8.853, 0.42, 14.936], [9.696, 3.744, 12.694], [3.943, 6.858, 6.285], [9.639, 0.902, 9.762], [7.516, 4.09, 8.697], [0.319, 6.116, 12.009], [2.828, 7.73, 5.472], [3.059, 2.506, 7.3], [2.815, 0.906, 7.53], [9.776, 1.158, 13.727], [0.056, 1.419, 18.969], [4.228, 5.463, 18.743], [1.713, 5.992, 19.683], [0.898, 7.039, 17.36], [0.4, 5.649, 23.495], [7.117, 5.279, 18.84], [7.884, 7.784, 16.017], [7.434, 3.436, 19.352], [2.151, 8.313, 22.39], [7.399, 5.65, 23.495], [9.571, 3.321, 15.342], [9.489, 6.054, 19.696], [7.401, 6.902, 21.911], [2.11, 10.394, 15.938], [9.15, 8.313, 22.393], [6.45, 7.234, 17.334], [7.398, 4.178, 22.107], [5.647, 3.062, 22.397], [0.399, 9.428, 22.107], [9.148, 4.502, 23.922], [7.401, 0.397, 23.501], [7.398, 1.651, 21.919], [1.753, 3.832, 11.951], [0.4, 0.396, 23.501], [5.654, 9.75, 23.923], [2.15, 4.5, 23.925], [10.211, 2.28, 17.242], [1.928, 3.134, 20.26], [7.402, 9.431, 22.104], [5.696, 7.799, 20.121], [7.658, 7.207, 19.389], [7.964, 2.387, 17.699], [5.644, 1.694, 23.874], [6.379, 7.442, 14.51], [2.148, 6.942, 23.863], [0.304, 4.563, 19.848], [5.649, 6.945, 23.865], [3.898, 5.649, 23.493], [2.136, 8.525, 16.879], [3.896, 4.176, 22.105], [9.148, 9.748, 23.925], [9.151, 1.692, 23.874], [0.322, 7.626, 19.343], [9.13, 8.425, 20.275], [4.35, 7.077, 14.121], [2.147, 1.69, 23.876], [6.571, 2.412, 16.213], [5.647, 4.504, 23.919], [3.051, 1.543, 16.307], [5.745, 2.966, 20.29], [3.135, 1.325, 18.472], [2.147, 3.059, 22.4], [0.399, 6.901, 21.91], [3.9, 6.902, 21.91], [2.152, 9.747, 23.92], [5.475, 3.433, 17.712], [9.152, 6.943, 23.867], [1.603, 2.819, 16.742], [2.129, 8.44, 20.318], [0.399, 1.649, 21.918], [8.844, 7.834, 17.781], [3.633, 8.188, 18.023], [9.148, 3.062, 22.399], [3.765, 7.183, 19.715], [3.896, 1.65, 21.918], [5.652, 8.313, 22.391], [8.625, 6.169, 15.265], [3.902, 0.397, 23.501], [3.904, 9.429, 22.107], [9.143, 3.337, 20.321], [5.503, 5.461, 17.14], [0.4, 4.176, 22.108], [1.83, 1.026, 12.206], [2.708, 9.97, 13.791], [3.31, 1.625, 14.192], [9.654, 0.596, 16.282], [0.907, 6.373, 14.497], [0.016, 5.44, 16.128], [8.262, 0.162, 11.651], [4.588, 9.056, 13.268], [1.515, 0.418, 19.84], [6.5, 4.297, 15.498], [3.852, 3.239, 19.308], [0.986, 8.639, 12.933], [5.628, 0.959, 11.939], [2.79, 6.654, 12.655], [10.233, 4.18, 17.972], [7.071, 5.259, 13.596], [3.519, 5.048, 11.238], [7.399, 1.14, 14.814], [6.54, 9.792, 13.053], [0.062, 10.271, 11.683], [2.904, 8.152, 15.046], [0.951, 9.437, 18.364]]}, "structure_after_r2SCAN": {"cell_angstrom": [10.5, 10.5, 29.0], "elements": "O O O Si O Si O Si O O O Si Si O Si O Si O O Si O O O Si Si O O O Si Si O Si O Si O Si O Si O Si O O Si O Si O O O O Si O O O O O O O O O O Si O Si O Si O O O O O Si O O O O O Hf O Hf Hf Hf Hf O O O O Hf O O Hf O O Hf O O Hf O O Hf O O O Hf O O O O Hf O Hf Hf O O O Hf O Hf O Hf O Hf O O Hf O O O O O O O O O O Hf Hf O Hf O Hf O O Hf O O Y O O O Y O O Ce O Ce O O O O Ce Y O Ce Y O O", "tags": "0001011001011100000101101101110001101010100110110100101011000011010100011111211122112121222222122211211121212212221112121112222121121121221221121111111111111111111111", "positions_angstrom": [[5.747, 2.725, 7.418], [1.735, 3.892, 5.45], [0.318, 4.396, 7.596], [6.44, 2.866, 8.891], [6.294, 5.914, 7.278], [5.383, 2.616, 11.757], [1.122, 2.925, 13.997], [0.259, 4.372, 5.969], [9.318, 0.576, 5.188], [6.467, 3.472, 12.598], [5.131, 6.697, 5.182], [8.04, 0.353, 10.01], [0.879, 5.081, 8.966], [8.317, 9.487, 14.608], [8.843, 1.992, 5.848], [10.344, 5.91, 5.566], [7.461, 5.685, 8.38], [9.013, 8.357, 5.828], [1.593, 8.544, 7.552], [6.871, 8.188, 10.111], [6.5, 4.325, 5.227], [5.383, 8.712, 9.742], [4.826, 1.311, 16.217], [5.953, 2.95, 5.829], [1.328, 8.16, 9.108], [7.03, 8.18, 11.709], [3.918, 0.04, 8.415], [10.367, 4.431, 10.106], [0.199, 4.625, 11.67], [4.101, 8.898, 8.787], [9.634, 3.344, 5.358], [9.035, 6.769, 6.03], [1.346, 0.962, 8.22], [2.325, 2.528, 12.874], [3.824, 3.085, 12.107], [6.416, 5.857, 5.649], [0.473, 9.134, 10.016], [2.049, 9.017, 6.069], [7.1, 1.448, 9.308], [10.226, 0.905, 8.251], [7.136, 6.641, 9.647], [4.352, 7.884, 7.521], [3.193, 3.701, 6.178], [0.676, 6.691, 9.014], [1.142, 7.107, 13.005], [0.735, 9.336, 5.212], [2.889, 8.244, 9.666], [4.103, 5.963, 15.574], [9.304, 1.963, 7.417], [10.035, 2.868, 13.888], [8.743, 6.346, 7.603], [9.842, 10.011, 7.524], [2.409, 4.844, 9.381], [4.4, 3.028, 5.265], [7.807, 9.352, 9.422], [3.531, 5.275, 6.659], [5.443, 3.201, 10.158], [5.137, 5.846, 12.673], [7.236, 1.981, 5.513], [2.794, 10.474, 6.177], [9.833, 9.723, 5.924], [7.792, 6.409, 5.074], [8.681, 0.562, 14.876], [9.6, 3.835, 12.612], [3.943, 6.858, 6.285], [9.597, 0.916, 9.744], [7.516, 4.09, 8.697], [0.208, 6.228, 11.947], [2.828, 7.73, 5.472], [3.059, 2.506, 7.3], [2.815, 0.906, 7.53], [9.608, 1.268, 13.658], [-0.22, 1.573, 18.902], [3.961, 5.648, 18.634], [1.423, 6.209, 19.522], [0.611, 7.24, 17.202], [0.097, 5.882, 23.362], [6.84, 5.408, 18.753], [7.7, 7.931, 15.974], [7.153, 3.567, 19.28], [1.848, 8.546, 22.257], [7.095, 5.883, 23.362], [9.396, 3.454, 15.242], [9.189, 6.25, 19.601], [7.097, 7.135, 21.778], [1.914, 10.553, 15.783], [8.846, 8.546, 22.26], [6.242, 7.378, 17.251], [7.094, 4.411, 21.974], [5.343, 3.295, 22.264], [0.095, 9.661, 21.974], [8.844, 4.735, 23.789], [7.097, 0.63, 23.368], [7.094, 1.884, 21.786], [1.687, 3.979, 11.957], [0.096, 0.629, 23.368], [5.35, 9.983, 23.789], [1.846, 4.733, 23.791], [9.977, 2.455, 17.19], [1.636, 3.345, 20.122], [7.098, 9.664, 21.97], [5.392, 7.978, 19.984], [7.362, 7.379, 19.32], [7.715, 2.552, 17.606], [5.341, 1.927, 23.74], [6.23, 7.581, 14.455], [1.844, 7.175, 23.729], [0.016, 4.795, 19.767], [5.346, 7.178, 23.731], [3.594, 5.882, 23.36], [1.876, 8.694, 16.726], [3.592, 4.409, 21.971], [8.844, 9.981, 23.792], [8.847, 1.925, 23.74], [-0.001, 7.837, 19.187], [8.833, 8.645, 20.144], [4.215, 7.191, 14.042], [1.843, 1.923, 23.742], [6.328, 2.519, 16.141], [5.343, 4.737, 23.786], [2.852, 1.674, 16.237], [5.416, 3.19, 20.163], [2.894, 1.465, 18.386], [1.844, 3.292, 22.266], [0.095, 7.134, 21.776], [3.596, 7.135, 21.776], [1.848, 9.98, 23.787], [5.138, 3.567, 17.552], [8.848, 7.176, 23.734], [1.388, 2.936, 16.702], [1.821, 8.654, 20.182], [0.096, 1.882, 21.784], [8.625, 8.024, 17.725], [3.334, 8.362, 17.897], [8.844, 3.294, 22.265], [3.456, 7.37, 19.596], [3.593, 1.884, 21.784], [5.348, 8.546, 22.257], [8.479, 6.327, 15.212], [3.598, 0.63, 23.367], [3.6, 9.662, 21.973], [8.869, 3.533, 20.19], [5.279, 5.604, 17.093], [0.096, 4.409, 21.974], [1.717, 1.157, 12.134], [2.649, 10.119, 13.69], [3.207, 1.784, 14.122], [9.472, 0.755, 16.223], [0.841, 6.466, 14.42], [-0.124, 5.554, 16.03], [8.166, 0.192, 11.607], [4.497, 9.136, 13.126], [1.258, 0.565, 19.744], [6.367, 4.431, 15.433], [3.54, 3.43, 19.194], [0.913, 8.738, 12.884], [5.533, 1.034, 11.921], [2.697, 6.757, 12.564], [10.006, 4.365, 17.874], [6.968, 5.363, 13.591], [3.477, 5.145, 11.186], [7.223, 1.269, 14.755], [6.449, 9.843, 12.986], [-0.012, 10.341, 11.665], [2.811, 8.316, 14.952], [0.711, 9.645, 18.214]]}, "run_times": ["melt and quench of 2 cells with the learned potential PET-MAD, 64 runs (166 atoms): 2,122 to 6,489 s each on 4 vCPUs (AMD EPYC, Intel Xeon).", "r²SCAN relaxation, 128 runs (166 atoms): 437 to 18,633 s each on 16 vCPUs (AMD EPYC, Intel Xeon).", "HSE06 single point, 4 runs (166 atoms): 492 to 839 s each on 16 vCPUs (AMD EPYC)."]}